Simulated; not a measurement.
{"material": "amorphous Si₆₆N₂₀H₁₄ at 2.401 g/cm³", "family": "covalent amorphous films", "design": {"base": "Si", "second": "H", "second_percent": 14, "third": "N", "third_percent": 20, "fourth": null, "fourth_percent": 0, "packing": 98}, "nominal_atomic_percent": {"H": 14.0, "N": 20.0, "Si": 66.0}, "method": "One cell of this glass, which learned potentials quenched from the melt and DFT then relaxed. One cell's values scatter about the glass's. Springs hindered gas molecules from forming while it was hot, and where there is Si they also hinder any O from bonding to C or H. The density is an input. So fast a quench leaves far more dangling bonds than a real film has, and the composition may really crystallise or unmix. VASP then calculated the cells in r²SCAN+rVV10 at one k-point, without spin. A cell counts as relaxed if no force is over 0.15 eV/Å. A learned potential proposes how the ions follow a strain or a field, and directions in which it slides are pinned. That can leave one cell's modulus a fifth too high. The moduli are Voigt's averages, an upper bound. Neighbours are counted within 0.4 Å of the sum of their covalent radii but not across four-membered rings, and their means are over the atoms other than hydrogen. The mean bond length averages each kind of bond's median, and leaves out bonds to hydrogen. The formation energy is from the elements' crystals and molecules, whose runs had their own cutoff and k-meshes, with no correction. The electrons' responses are plain r²SCAN's. The spectrum is of independent electrons on a finer mesh, with the empty bands raised by HSE06's shift. The index is at 633 nm, from ε∞ in a finite field, with that spectrum's dispersion. A defect's absorption can pull a cell's index below √ε∞.", "check_against_measurements": {"summary": "Against measurements on deposited films, at their measured densities, this method's mean error, and its root-mean-square error in a change, were: Young's modulus 15% high and 31% (9 cases, and 4 with no value); index 31% high and 76% (10 cases, and 7 with no value); dielectric constant κ 4% low and 23% (13 cases, and 1 with no value). Over amorphous materials of all sorts, they were 1% high and 2% for 50 bond lengths, and 1% high and 13% for 53 coordination numbers. The index did no better than predicting no change. No formation energy or thermal conductivity was compared.", "properties": {"Young's modulus": {"bar": "missed, with an error in a change of 31%, against a bar of 22% and 143% for predicting no change", "least_change_taken_as_resolved": "37%"}, "dielectric constant κ": {"bar": "missed, with an error in a change of 23%, against a bar of 15% and 40% for predicting no change", "least_change_taken_as_resolved": "27%"}, "mean bond length": {"bar": "missed, with an error in a change of 2.7% among films, against a bar of 2% and 22% for predicting no change", "least_change_taken_as_resolved": "4%"}, "mean coordination number": {"bar": "missed, with an error in a change of 13% (15% among films), against a bar of 10% and 69% for predicting no change", "least_change_taken_as_resolved": "17%"}}, "failed": {"refractive index": "an error in a change of 76%, against a bar of 3.5% and 18% for predicting no change"}}, "atoms_in_the_cell": {"H": 16, "N": 22, "Si": 74}, "density_g_per_cm3": 2.401, "youngs_modulus_gpa": 120.347, "mean_coordination": 3.76, "mean_bond_length_angstrom": 2.122, "formation_energy_ev_per_atom": -0.168, "pressure_gpa": 0.987, "bulk_modulus_gpa": 86.133, "shear_modulus_gpa": 47.488, "electronic_dielectric_constant": 9.96, "hse06_gap_between_levels_at_gamma_ev": 1.179, "failures": [], "structure_from_the_learned_potential": {"cubic_cell_side_angstrom": 11.844, "positions_angstrom": {"H": [[3.933, 3.039, 11.708], [1.723, 5.525, 9.144], [7.687, 4.382, 4.36], [6.678, 5.242, 6.516], [4.846, 2.758, 1.888], [8.192, 4.989, 10.128], [10.412, 7.666, 10.061], [1.592, 3.454, 10.674], [7.946, 5.827, 2.242], [2.082, 3.36, 4.855], [2.68, 6.493, 2.11], [11.024, 7.793, 8.396], [8.598, 3.598, 6.336], [9.725, 5.922, 8.756], [8.756, 7.929, 8.93], [1.729, 11.207, 6.835]], "N": [[6.475, 10.825, 6.686], [4.979, 9.103, 5.241], [4.242, 11.019, 8.519], [6.465, 3.415, 8.842], [6.63, 0.585, 8.951], [6.444, 6.843, 9.081], [7.395, 8.166, 6.771], [1.792, 0.848, 8.757], [3.487, 1.204, 6.636], [4.046, 8.149, 9.14], [6.91, 9.695, 9.192], [11.252, 1.915, 9.361], [4.57, 6.697, 6.802], [1.859, 9.986, 9.386], [4.219, 5.22, 9.27], [4.509, 2.092, 4.306], [6.288, 1.801, 6.516], [3.995, 2.203, 9.229], [2.703, 8.937, 6.888], [4.5, 3.827, 6.833], [2.968, 7.329, 4.557], [8.831, 1.937, 7.909]], "Si": [[10.238, 10.814, 10.301], [10.64, 10.849, 8.04], [6.606, 9.36, 5.79], [9.699, 2.658, 9.246], [0.601, 3.612, 4.969], [8.415, 9.394, 4.174], [3.481, 0.807, 8.312], [5.08, 0.164, 0.04], [11.377, 0.97, 10.79], [4.088, 3.274, 3.076], [9.324, 1.955, 3.687], [7.003, 0.406, 10.644], [1.967, 3.477, 1.986], [8.354, 2.182, 11.257], [1.505, 1.112, 2.081], [6.483, 0.829, 1.812], [8.97, 7.936, 5.976], [3.75, 6.967, 3.04], [8.982, 3.967, 4.963], [2.085, 0.559, 5.794], [5.371, 0.578, 3.833], [8.844, 0.005, 4.886], [4.83, 8.882, 2.175], [4.733, 3.686, 8.589], [3.733, 5.613, 10.974], [5.144, 5.233, 3.703], [7.12, 3.979, 10.364], [10.514, 4.836, 9.385], [4.793, 6.716, 8.508], [6.737, 0.354, 5.662], [0.045, 1.718, 6.168], [10.157, 5.966, 5.297], [1.701, 0.714, 11.602], [11.412, 6.765, 3.424], [0.053, 4.46, 2.883], [7.919, 10.854, 1.341], [7.078, 1.983, 8.044], [11.518, 9.621, 11.823], [0.406, 5.452, 6.306], [11.067, 0.789, 2.582], [1.712, 4.537, 11.707], [9.784, 0.832, 6.854], [10.365, 1.976, 0.701], [1.839, 10.279, 11.159], [3.693, 1.798, 10.942], [3.246, 9.505, 8.461], [1.014, 11.185, 8.469], [6.028, 10.95, 8.337], [5.261, 5.244, 6.084], [3.967, 9.87, 0.247], [10.276, 10.617, 1.697], [5.781, 5.01, 0.108], [6.87, 4.793, 2.178], [4.346, 7.967, 10.871], [1.051, 8.961, 6.163], [1.284, 7.087, 4.917], [4.68, 2.299, 6.026], [10.672, 9.032, 3.331], [4.372, 10.253, 3.96], [10.503, 7.551, 11.535], [6.456, 6.968, 10.872], [0.782, 4.638, 8.419], [8.211, 8.118, 0.075], [3.825, 8.001, 5.909], [7.964, 10.125, 10.597], [0.183, 10.472, 4.562], [10.146, 4.139, 1.422], [7.376, 8.158, 8.488], [10.847, 8.701, 7.234], [7.989, 2.714, 1.842], [2.214, 11.307, 3.744], [0.758, 2.246, 8.328], [7.225, 8.796, 2.15], [11.239, 5.327, 11.596]]}}, "structure_relaxed_by_dft": {"cubic_cell_side_angstrom": 11.844, "positions_angstrom": {"H": [[3.9, 3.071, 11.709], [1.775, 5.426, 9.167], [7.73, 4.492, 4.381], [6.703, 5.256, 6.513], [4.835, 2.834, 1.881], [8.204, 4.953, 10.173], [10.311, 7.725, 10.035], [1.555, 3.443, 10.684], [7.892, 5.96, 2.251], [2.073, 3.258, 4.763], [2.744, 6.524, 2.084], [11.036, 7.719, 8.446], [8.563, 3.617, 6.391], [9.749, 5.875, 8.647], [8.785, 7.91, 8.933], [1.737, 11.194, 6.83]], "N": [[6.543, 10.829, 6.646], [4.979, 9.138, 5.254], [4.251, 11.013, 8.482], [6.478, 3.384, 8.858], [6.628, 0.559, 8.949], [6.456, 6.843, 9.107], [7.4, 8.116, 6.769], [1.786, 0.836, 8.745], [3.468, 1.22, 6.638], [4.062, 8.167, 9.137], [6.942, 9.686, 9.11], [11.23, 1.86, 9.304], [4.586, 6.715, 6.807], [1.861, 9.987, 9.388], [4.239, 5.229, 9.294], [4.458, 2.146, 4.3], [6.26, 1.78, 6.511], [4.001, 2.196, 9.248], [2.684, 8.919, 6.902], [4.517, 3.839, 6.851], [2.993, 7.361, 4.554], [8.816, 1.855, 7.807]], "Si": [[10.242, 10.812, 10.275], [10.642, 10.785, 8.0], [6.651, 9.345, 5.762], [9.677, 2.589, 9.148], [0.603, 3.546, 4.946], [8.388, 8.953, 4.152], [3.486, 0.802, 8.313], [5.082, 0.171, 0.094], [11.372, 0.967, 10.77], [4.066, 3.339, 3.07], [9.362, 2.092, 3.683], [6.963, 0.365, 10.653], [1.956, 3.535, 1.988], [8.358, 2.119, 11.177], [1.545, 1.145, 2.083], [6.496, 0.877, 1.854], [8.976, 7.733, 6.017], [3.787, 6.996, 3.05], [8.98, 3.995, 5.028], [2.076, 0.582, 5.786], [5.273, 0.615, 3.825], [8.754, 0.081, 4.643], [4.832, 8.921, 2.19], [4.749, 3.687, 8.608], [3.72, 5.629, 10.993], [5.149, 5.262, 3.729], [7.132, 3.933, 10.394], [10.52, 4.783, 9.295], [4.807, 6.728, 8.515], [6.697, 0.361, 5.596], [0.017, 1.646, 6.106], [10.257, 5.879, 5.401], [1.692, 0.725, 11.585], [11.419, 6.769, 3.484], [0.01, 4.478, 2.893], [8.121, 11.039, 2.281], [7.073, 1.949, 8.024], [11.493, 9.613, 11.809], [0.531, 5.387, 6.292], [11.086, 0.937, 2.486], [1.67, 4.555, 11.69], [9.761, 0.734, 6.735], [10.337, 2.03, 0.602], [1.817, 10.28, 11.169], [3.697, 1.81, 10.961], [3.248, 9.509, 8.455], [1.006, 11.17, 8.45], [6.038, 10.941, 8.282], [5.278, 5.261, 6.099], [3.946, 9.893, 0.265], [10.414, 10.681, 1.77], [5.785, 5.028, 0.101], [6.848, 4.892, 2.192], [4.362, 8.005, 10.871], [1.029, 8.906, 6.167], [1.323, 7.057, 4.929], [4.662, 2.312, 6.025], [10.643, 9.048, 3.385], [4.331, 10.274, 3.968], [10.441, 7.573, 11.508], [6.454, 6.994, 10.897], [0.839, 4.58, 8.392], [8.172, 8.222, 0.059], [3.833, 8.021, 5.914], [7.951, 10.136, 10.521], [0.103, 10.488, 4.679], [10.146, 4.169, 1.363], [7.398, 8.129, 8.479], [10.844, 8.607, 7.268], [7.992, 2.848, 1.9], [2.137, 11.264, 3.767], [0.735, 2.204, 8.283], [7.218, 8.849, 2.124], [11.191, 5.351, 11.512]]}}, "run_times": ["melt and quenches on learned NEPs in LAMMPS, and an anneal on PET-MAD-S 1.6, 6 runs (111 to 112 atoms): 4,879 to 5,101 s each on 4 vCPUs (AMD EPYC).", "r²SCAN+rVV10 relaxation in VASP, 6 runs (111 to 112 atoms): 528 to 1,172 s each on 16 vCPUs (AMD EPYC).", "r²SCAN response to a field in VASP, 3 runs (111 to 112 atoms): 1,094 to 1,941 s each on 16 vCPUs (Intel Xeon).", "r²SCAN+rVV10 force constants in VASP, 3 runs (111 to 112 atoms): 797 to 872 s each on 16 vCPUs (AMD EPYC).", "r²SCAN+rVV10 elastic constants in VASP, 6 runs (111 to 112 atoms): 779 to 2,237 s each on 16 vCPUs (AMD EPYC, Intel Xeon).", "HSE06 levels in VASP, 4 runs (111 to 112 atoms): 118 to 188 s each on 16 vCPUs (AMD EPYC, Intel Xeon).", "r²SCAN optical spectrum in VASP, 4 runs (111 to 112 atoms): 373 to 624 s each on 16 vCPUs (AMD EPYC, Intel Xeon).", "r²SCAN response to a field in VASP, with no result: 67 s on 16 vCPUs (Intel Xeon)."]}